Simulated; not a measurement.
{"formula": "Ti6NbPd5", "space_group": "Immm", "property": "magnetic ground state among collinear orders", "method": {"name": "r²SCAN", "program": "dft", "known_error": "On metals with no moment on V to Ni or in an f shell in our tests, it told rightly whether a magnet has a net moment or is an antiferromagnet in 4 of 7, gave moments to 7 of 18 that have no magnetic order, and made weak magnets' moments several times too large. Its competing phases and elements may have used any of our builds. Put on one zero, their energies agreed within 0.13 meV per atom in nine of ten, but about one magnetic run in fifty ended in another state."}, "notes": ["The moments are spins alone, and a site's is that within a sphere whose radius is about 0.4 of its atom's shortest bond.", "A label such as Ti1 counts that element's sites, in the structure's order."], "caution": "Some of these results are doubtful; see the notes after them.", "values": {"magnetic_order": "antiferromagnetic", "kind_of_order_is_decided_in_this_method": false, "net_moment_μB_per_formula_unit": 0.0, "site_moments_μB": {"Ti1": [0.17, -0.17], "Ti2": [0.1, -0.1], "Nb": [0.07, -0.07], "Pd2": [0.03, -0.03]}, "list_of_orders": [{"order": "the ground state's order (spins opposed in all of the Ti1–Ti1 pairs at 3.12 Å)", "energy_meV_per_magnetic_atom": -0.5}, {"order": "parallel spins", "energy_meV_per_magnetic_atom": 0}]}, "structure": {"cell": {"a": 4.476, "b": 6.291, "c": 13.488}, "sites": [["Ti", "4g", 0, 0.2521, 0], ["Ti", "8l", 0, 0.248, 0.3372], ["Nb", "2b", 0, 0.5, 0.5], ["Pd", "2c", 0.5, 0.5, 0], ["Pd", "4i", 0, 0, 0.1665], ["Pd", "4j", 0.5, 0, 0.3207]], "relaxed_in": "r²SCAN", "starting_structure": "a calculated one from the Alexandria database"}, "ground_state": {"method": "r²SCAN", "program": "dft", "energy_above_hull_meV_per_atom": 48}, "notes_on_the_results": {"notes": ["By their coarse meshes of k-points, the list's energies can be several meV off.", "The magnetic order is undecided, since the lowest states are too close to rank with confidence. The values are for one of them. Spins are opposed in all of the Ti1–Ti1 pairs at 3.12 Å and in all of the Ti2–Ti2 pairs at 3.12 Å. DFT often gives a metal weak moments that the real one lacks, so this one's may not be real.", "This is the lowest state found from 11 collinear starts. The list's distances and energies, per Ti, are from rougher runs with fewer k-points, on the structure relaxed from parallel spins. With the full k-points, and relaxed only where that promised a gain, this state lies 0.5 meV per Ti below the state without moments. Relaxing this order promised next to no gain, so its structure is the one to which the parallel start relaxed."]}}